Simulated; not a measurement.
{"material": "amorphous Zr₇₉Ba₂₁ oxide", "nominal_atomic_percent": {"Ba": 7.53, "O": 64.16, "Zr": 28.32}, "how_its_cells_were_made": "The learned potential PET-MAD-S 1.6 cooled 6 melts of about 99 atoms (starting temperature 3900 to 4200 K) at 85 to 93 K/ps, with its pressure corrected to DFT's, to 45% of their starting temperature, and then to 300 K in a few ps. VASP, in r²SCAN+rVV10 without spin, then relaxed each glass's atoms and volume at 0 K. Springs kept the hot anions from pairing. So fast a quench leaves more disorder than a real glass has, and the composition may really crystallise or unmix.", "cells": 6, "density": {"method": "The volume that VASP's r²SCAN+rVV10 gave after the learned potential's quench.", "known_error": "It was 4% from the measured density (root mean square) in 45 oxide glasses and dense films.", "g_per_cm3": 5.39}, "thermal_conductivity": {"method": "Calculated by the harmonic theory of Allen and Feldman, in r²SCAN+rVV10 without spin, by our plane-wave PAW DFT code. That relaxed each cell's atoms again at its volume, to 0.003 eV/Å, and found its force constants by perturbation theory, at 500 eV and Γ. They were interpolated to 4×4×4 wavevectors, with the long-ranged forces of the Born charges. A mode's diffusivity sums its couplings to the others by the heat flux, and we gave that sum's delta function a Gaussian's standard deviation of 1 to 1.1 meV, which is four spacings of the lower half of the modes. The modes have Bose–Einstein statistics, and the structure is frozen at every temperature. Anharmonicity, the long free paths of sound waves, any electrons' heat and a film's interfaces are left out.", "known_error": "It usually reads low, and it failed its check on films. For about 55 bulk oxide glasses at room temperature, it gave a median 0.8 of the measured value, and 0.65 to 1.1 for eight in ten. About a quarter of those were measured as diffusivities, which we multiplied by our own heat capacities. For 19 oxide and nitride films the median was 0.8 too, but that range was 0.5 to 1.6, and it predicted the changes between one laboratory's films no better than assuming none. In–Zn and In–Ga–Zn oxides read 0.45 to 0.75, and no oxide of Hf or Zr could be checked. Other temperatures are nearly unchecked, and the cold values can be much lower still, as Si₃N₄'s was at 100 K.", "numerical_tests": "In tests on three to fourteen oxide cells each, other k-points, a higher cutoff or HSE06 moved the value at 300 K by under 2%. Twice the atoms moved Al₂O₃'s by 2%, and SiO₂'s by −1 ± 8%. VASP's force constants, with our own sum, agreed within 3% in two cells.", "cautions": ["Some of these results are doubtful; see the notes after them."], "at_300_k_w_per_m_k": 0.779, "its_standard_error_over_the_cells": 0.02, "by_cell_at_300_k_w_per_m_k": {"1": 0.741, "2": 0.772, "3": 0.777, "4": 0.735, "5": 0.852, "6": 0.799}, "thermal_diffusivity_at_300_k_mm2_per_s": 0.345, "by_temperature_w_per_m_k": {"100 K": 0.392, "150 K": 0.545, "200 K": 0.653, "250 K": 0.728, "300 K": 0.779, "400 K": 0.842, "500 K": 0.876, "600 K": 0.896}, "notes_on_the_results": {"cautions": ["In cell 5, some interpolated modes away from Γ are imaginary, and are left out."]}}, "minimum_thermal_conductivity": {"method": "Cahill and Pohl's formula, for comparison, with the speeds of sound from Voigt's averages of VASP's r²SCAN+rVV10 elastic constants. For those a learned potential proposed how the ions follow a strain.", "known_error": "For about 75 oxides and nitrides, the value at 300 K was a median 1.0 times the measured one, and 0.7 to 1.6 for eight in ten. Such cells' Young's moduli average about a fifth under the measured ones, so the speeds are probably a tenth low.", "longitudinal_and_transverse_speeds_km_per_s": [5.28, 2.78], "at_300_k_w_per_m_k": 0.91, "at_high_temperature_w_per_m_k": 1.0}, "thermodynamics": {"method": "Our harmonic sums over the same r²SCAN+rVV10 modes of our DFT code, at constant volume.", "known_error": "They weren't checked against measurements. They leave out anharmonicity, expansion, the glass transition and the configurational entropy.", "heat_capacity_j_per_g_k": {"100 K": 0.178, "150 K": 0.268, "200 K": 0.336, "250 K": 0.385, "300 K": 0.419, "400 K": 0.462, "500 K": 0.486, "600 K": 0.5}, "vibrational_entropy_at_300_k_j_per_k_and_mole_of_atoms": 21.0, "zero_point_energy_mev_per_atom": 63.4}, "vibrations": {"method": "Our sums over the same harmonic r²SCAN+rVV10 modes and Allen–Feldman diffusivities of our DFT code, with the cells pooled. A participation ratio is 1 where all atoms share a mode's energy equally.", "known_error": "They weren't checked against measurements. In four cells of various glasses, VASP's wavenumbers agreed within about 5 cm⁻¹ (root mean square). So small a cell describes the lowest band poorly, and overstates a localised mode's participation ratio.", "columns": ["per cent of the modes", "their mean diffusivity in mm²/s", "per cent of the conductivity at 300 K", "their mean participation ratio at Γ", "per cent of the infrared intensity at Γ, by the Born charges of every cell"], "by_wavenumber_per_cm": {"0 to 50": [1.9, 0.822, 5.7, 0.09, 0.1], "50 to 100": [8.6, 0.444, 14.0, 0.18, 1.2], "100 to 150": [9.5, 0.422, 14.4, 0.31, 2.1], "150 to 200": [9.0, 0.394, 12.5, 0.37, 3.7], "200 to 250": [9.2, 0.333, 10.4, 0.4, 6.0], "250 to 300": [8.9, 0.306, 8.8, 0.4, 10.5], "300 to 350": [7.9, 0.286, 6.9, 0.4, 15.9], "350 to 400": [7.5, 0.3, 6.4, 0.37, 17.1], "400 to 450": [7.6, 0.301, 6.0, 0.36, 12.2], "450 to 500": [7.3, 0.28, 5.0, 0.33, 12.1], "500 to 550": [6.7, 0.268, 4.0, 0.31, 9.0], "550 to 600": [5.1, 0.239, 2.5, 0.28, 4.7], "600 to 650": [2.5, 0.203, 1.0, 0.25, 1.9], "650 to 700": [3.2, 0.252, 1.3, 0.26, 1.3], "700 to 750": [3.3, 0.202, 1.0, 0.21, 1.3], "750 to 800": [1.8, 0.119, 0.3, 0.11, 1.1], "800 to 850": [0.1, 0.136, 0.0, 0.05, 0.0]}}, "dielectric_response": {"method": "Perturbation theory in r²SCAN+rVV10 by our DFT code, on a shifted 2×2×2 mesh, with the ions' part from the harmonic modes at Γ. One soft mode can dominate that part in a cell, so these are medians over every cell.", "known_error": "These weren't themselves checked against measurements. In 356 oxide cells both constants were a median 2% above those of a method in VASP, whose static constant erred by about 25% against measured oxides. That one was 1.6 to 1.8 times too high for five of nine films with much La or Zr, and only 0.4 to 0.6 of the four highest measured constants, those of Nb₂O₅, SrTa₂O₆, LaLuO₃ and a bismuth borate.", "electronic_dielectric_constant": 4.22, "static_dielectric_constant": 20.3, "mean_born_charges_e": {"Ba": 2.84, "O": -2.51, "Zr": 4.94}}, "run_times": ["r²SCAN+rVV10 relaxation, perturbation theory with a field and Allen–Feldman sums in our DFT code, 6 runs (98 to 100 atoms): 524 to 648 s each on 16 vCPUs (AMD EPYC)."]}